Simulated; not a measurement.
{"formula": "Be2SiO4", "space_group": "R-3", "property": "the electronic and static permittivities, Born charges and optical vibrations at Γ", "method": {"name": "the dielectric response, starting from the crystal as relaxed in r²SCAN+D3", "program": "our DFT code", "run_in": "r²SCAN+D3", "as_run": ["Our DFT code calculated the response to a field and the vibrations at Γ by perturbation theory in r²SCAN+D3, for the relaxed crystal."], "by_quantity": ["birefringence: r²SCAN+D3, of the electrons alone, at long wavelengths; in size", "refractive index: r²SCAN+D3, of the electrons alone, at long wavelengths"], "in_general": "Perturbation theory gives the electronic permittivity and, except in most magnets, the Born charges. Where it can't take the ground state's functional, another stands in. Harmonic vibrations give the ions' part. Against measurements, r²SCAN's electronic permittivity was typically 5% off (HSE06's 2%), at worst 31% high or 66% low, and the top frequency 3%. Across 120 crystals, r²SCAN's static permittivity was typically 4% off below 20, and 21% above. Our DFT code gives the electrons' response and force constants. A repeat uses VASP. Our own scripts take slopes where runs give only forces or Berry phases, impose symmetry and sum rules, find the modes, and apply Gonze and Lee's formulas."}, "notes": ["Our DFT code calculated the response to a field and the vibrations at Γ by perturbation theory in r²SCAN+D3, for the relaxed crystal."], "values": {"electronic_permittivity": 2.74, "static_permittivity": 5.9, "refractive_index": 1.656, "birefringence": 0.014, "lowest_optical_vibration_at_Γ_in_cm⁻¹": 160, "highest_vibration_at_Γ_without_the_longitudinal_shift_in_cm⁻¹": 1039, "highest_vibration_at_Γ_with_the_longitudinal_shift_in_cm⁻¹": 1131}, "structure": {"cell": {"a": 12.43, "c": 8.219}, "sites": [["Be", "18f", 0.0157, 0.21, 0.4156], ["Be", "18f", 0.0176, 0.2118, 0.0844], ["Si", "18f", 0.0161, 0.2116, 0.7499], ["O", "18f", 0.0002, 0.6673, 0.5834], ["O", "18f", 0.0869, 0.2089, 0.5845], ["O", "18f", 0.088, 0.2094, 0.2498], ["O", "18f", 0.088, 0.21, 0.9154]], "relaxed_in": "r²SCAN+D3", "starting_structure": "a measured one from the Crystallography Open Database"}, "notes_on_the_results": {"notes": ["Electronic permittivity ε∞, with the ions held: 2.73 in the plane of a and b and 2.77 along c, with a mean of 2.74. Well below the gap and above the vibrations, the mean gives a refractive index of 1.656, and the birefringence is 0.014, with the higher index for a field along c.", "Born charges in e, as means over directions, with their range over an element's sites: Be +1.92 to +1.93, Si +3.21, O −1.77 to −1.76.", "Static permittivity, with the ions free and the cell held: 5.84 in the plane of a and b and 5.97 along c, with a mean of 5.88. Of the 3.14 that the ions add to the mean, 0.64 comes from the vibration at 706 cm⁻¹ (kinetic energy 53% Be and 45% O), 0.38 from that at 741 cm⁻¹ (64% Be and 35% O) and 0.34 from that at 422 cm⁻¹ (79% O and 11% Si). The lowest vibration that adds 0.1 or more is at 348 cm⁻¹ (94% O), and adds 0.16. The polar vibrations' mean frequency, weighted by what each adds and taken over inverse squares, is 617 cm⁻¹.", "Optical vibrations at Γ, without the longitudinal shift, run from 160 to 1039 cm⁻¹, and number 123. The lowest one's kinetic energy is 72% O and 19% Si, and the highest one's 59% O, 29% Si and 12% Be. With the field that a long polar wave brings, the highest frequency in any direction is 1131 cm⁻¹, and that vibration's kinetic energy is 51% O, 25% Si and 24% Be."]}, "run_times": {"this_calculation": ["Our DFT code, r²SCAN+D3 DFPT Γ-point phonons, permittivity and Born charges with their ground state (42 atoms, 3×3×3 k-mesh, further k-points of its own for the field's response): 44 s on 16 vCPUs (AMD EPYC)."]}}